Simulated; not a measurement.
{"formula": "Hf2ON2", "space_group": "P1", "property": "elastic stiffness", "method": {"name": "r²SCAN, from the stresses under strains of about 1% with the atoms relaxed, at 0 K", "program": "dft", "known_error": "In our tests of r²SCAN on semiconductors and insulators without moments, the bulk modulus was typically 6% from the measured one (167 crystals), and the shear modulus 4%, mostly too high (57)."}, "notes": ["The constants are the independent ones, in Voigt's notation, with x along a and y in the plane of a and b.", "The first three moduli are a polycrystal's, as Hill's means of Reuss's and Voigt's bounds, and they give the sound speeds and the Debye temperature. The hydrostatic bulk modulus is a single crystal's, in the limit of zero pressure. The minimum conductivity is Cahill's estimate of what vibrations alone would carry in the same solid fully disordered, at high temperature, and isn't the crystal's.", "An elastically stable crystal can still have unstable vibrations.", "The values leave out spin–orbit coupling.", "The remaining notes are on the crystal's structure and ground state.", "The gap in r²SCAN is typically 20 to 30% too narrow, by our tests."], "values": {"bulk_modulus_GPa": 226, "shear_modulus_GPa": 109, "young_modulus_GPa": 282, "poisson_ratio": 0.29, "elastically_stable": true, "elastic_constants_GPa": {"C11": 378, "C12": 151, "C13": 151, "C22": 374, "C23": 154, "C33": 372, "C44": 111, "C55": 106, "C66": 106, "C14": -2.3, "C15": -2.6, "C16": 0.3, "C24": -3.1, "C25": -1.5, "C26": -8.2, "C34": -0.1, "C35": 1.4, "C36": 9.0, "C45": 7.2, "C46": 0.4, "C56": -0.2}, "density_g_per_cm3": 10.5, "hydrostatic_bulk_modulus_GPa": 226, "bulk_modulus_bounds_GPa": [226, 226], "shear_modulus_bounds_GPa": [109, 109], "universal_anisotropy_index": 0.03, "bulk_over_shear_modulus": 2.08, "young_moduli_along_x_y_z_GPa": [291, 284, 282], "linear_compressibilities_along_x_y_z_per_TPa": [1.47, 1.47, 1.48], "longitudinal_sound_speed_km_per_s": 5.95, "transverse_sound_speed_km_per_s": 3.22, "mean_sound_speed_km_per_s": 3.6, "debye_temperature_K": 459, "minimum_lattice_thermal_conductivity_W_per_m_K": 1.3}, "structure": {"cell": {"a": 8.68, "b": 8.699, "c": 8.702, "alpha": 109.4, "beta": 109.34, "gamma": 109.38}, "sites": [["Hf", "1a", 0, 0, 0], ["Hf", "1a", 0.0036, 0.5007, 0.494], ["Hf", "1a", 0.0397, 0.7189, 0.2423], ["Hf", "1a", 0.2177, 0.1825, 0.4525], ["Hf", "1a", 0.2495, 0.4742, 0.2205], ["Hf", "1a", 0.2624, 0.9663, 0.7083], ["Hf", "1a", 0.294, 0.761, 0.9692], ["Hf", "1a", 0.476, 0.2223, 0.1853], ["Hf", "1a", 0.5005, 0.9336, 0.4255], ["Hf", "1a", 0.5063, 0.4326, 0.9249], ["Hf", "1a", 0.534, 0.7139, 0.738], ["Hf", "1a", 0.7168, 0.6862, 0.4696], ["Hf", "1a", 0.7432, 0.4668, 0.7085], ["Hf", "1a", 0.7635, 0.9787, 0.2288], ["Hf", "1a", 0.7805, 0.2615, 0.961], ["Hf", "1a", 0.9569, 0.2112, 0.6705], ["O", "1a", 0.0237, 0.2269, 0.9377], ["O", "1a", 0.0252, 0.5035, 0.7599], ["O", "1a", 0.2002, 0.9518, 0.9351], ["O", "1a", 0.2138, 0.2047, 0.7316], ["O", "1a", 0.4893, 0.4854, 0.1729], ["O", "1a", 0.5147, 0.6969, 0.9882], ["O", "1a", 0.741, 0.0038, 0.9723], ["O", "1a", 0.982, 0.7464, 0.477], ["N", "1a", 0.0125, 0.4565, 0.2463], ["N", "1a", 0.2355, 0.6893, 0.1577], ["N", "1a", 0.2657, 0.2399, 0.2521], ["N", "1a", 0.2856, 0.7319, 0.7046], ["N", "1a", 0.296, 0.9809, 0.4868], ["N", "1a", 0.4753, 0.4363, 0.6694], ["N", "1a", 0.4766, 0.7018, 0.481], ["N", "1a", 0.5204, 0.1942, 0.9482], ["N", "1a", 0.5222, 0.0109, 0.2169], ["N", "1a", 0.7103, 0.1982, 0.6795], ["N", "1a", 0.7208, 0.4272, 0.4374], ["N", "1a", 0.7683, 0.9333, 0.4506], ["N", "1a", 0.7819, 0.5153, 0.9843], ["N", "1a", 0.8014, 0.7451, 0.7474], ["N", "1a", 0.9744, 0.921, 0.1943], ["N", "1a", 0.9922, 0.2426, 0.4457]], "relaxed_in": "r²SCAN", "starting_structure": "a calculated one from the Materials Project"}, "ground_state": {"method": "r²SCAN", "program": "dft", "energy_above_hull_meV_per_atom": 0, "magnetic_order": "none"}, "run_times": {"this_property": ["r²SCAN relaxation in a fixed cell for the elastic constants, 13 runs (40 atoms, 48 k-points): from 91 s (3 steps) to 2.8 min (5 steps) on 16 vCPUs (AMD EPYC), summing to 28 min."]}}